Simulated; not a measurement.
{"formula": "Ba3ScBi3", "space_group": "P2_1/c", "property": "relaxed structure and formation energy", "method": {"name": "r²SCAN+rVV10", "program": "our DFT code"}, "notes": ["A learned potential took the relaxation's first steps, and DFT finished it. No distortion of lower symmetry was looked for, except any that an order of spins or orbitals brings, so the crystal may be unstable against one.", "The values with spin–orbit coupling rest on a further run, with no atom moved. All the others leave it out. In our tests on six compounds, our DFT code and VASP differed by 0.01 eV per atom on average in the coupling's effect on the formation energy.", "The hull is built from a list of measured and predicted phases of these elements, in the same method. Most of those were relaxed by a learned potential and then loosely by DFT, which in a few left the potential's cell as it was.", "In our tests the cohesive energies of 22 transition metals missed by 0.4 eV per atom on average, and a compound carries its elements' errors in proportion.", "Without spin–orbit coupling, which lowers free atoms of Tl, Pb, Bi and Po, the cohesive energy is too high.", "A label such as Ba1 counts that element's sites, in the structure's order.", "The formation energy is relative to bcc Ba, hcp Sc (ferromagnetic in r²SCAN+rVV10, unlike the real metal; the moments lower that metal by about 40 meV per Sc atom) and rhombohedral Bi.", "Without spin–orbit coupling, the gap in r²SCAN+rVV10 of a compound of Pb, Bi or Po can be far wider than the real one, as it is in PbTe and Bi₂Te₃.", "With spin–orbit coupling a gap in r²SCAN+rVV10 is usually too narrow, so it needn't be nearer the real one than the gap without."], "caution": "Some of these results are doubtful; see the notes after them.", "structure": {"cell": {"a": 9.885, "b": 8.745, "c": 13.877, "beta": 99.38}, "sites": [["Ba", "4e", 0.0954, 0.2365, 0.0834], ["Ba", "4e", 0.2171, 0.7378, 0.2239], ["Ba", "4e", 0.4024, 0.1798, 0.8819], ["Sc", "4e", 0.3231, 0.5803, 0.9624], ["Bi", "4e", 0.1034, 0.0746, 0.3406], ["Bi", "4e", 0.2458, 0.6091, 0.4938], ["Bi", "4e", 0.4373, 0.0807, 0.6401]], "relaxed_in": "r²SCAN+rVV10", "before_relaxation": {"source": "a guess, made by putting other elements into another crystal's structure, and relaxing or resizing it with learned potentials", "space_group": "P2_1/c", "cell": {"a": 9.983, "b": 8.828, "c": 13.965, "beta": 98.69}, "sites": [["Ba", "4e", 0.0922, 0.2377, 0.0816], ["Ba", "4e", 0.2143, 0.7386, 0.2228], ["Ba", "4e", 0.4046, 0.1792, 0.8819], ["Sc", "4e", 0.3239, 0.5817, 0.9601], ["Bi", "4e", 0.1075, 0.0757, 0.34], ["Bi", "4e", 0.2469, 0.6104, 0.492], ["Bi", "4e", 0.4325, 0.0765, 0.6392]]}}, "values": {"formation_energy_eV_per_atom": -1.113, "energy_above_hull_meV_per_atom": 0, "cohesive_energy_eV_per_atom": 3.76, "band_gap_eV": 1.2, "gap_is_direct": false, "least_direct_gap_eV": 1.23, "density_g_per_cm3": 6.08, "volume_Å3_per_atom": 42.27, "magnetic_order": "none", "formation_energy_with_spin_orbit_eV_per_atom": -1.095, "band_gap_with_spin_orbit_eV": 0.99, "least_direct_gap_with_spin_orbit_eV": 1.01, "dimensions_of_bonding": 3, "is_polar": false, "nearest_neighbours_Å": {"Sc–Bi": 2.87, "Ba–Bi": 3.46}, "neighbours": {"Ba1": "6 Bi at 3.55 to 3.83 Å", "Ba2": "6 Bi at 3.46 to 3.96 Å, 1 Sc at 3.67 Å and 3 Ba (1 at 4.31, 1 at 4.40 and 1 at 4.49 Å) [1 more Sc at 4.17 Å]", "Ba3": "6 Bi at 3.46 to 4.12 Å, 2 Sc at 3.80 and 3.81 Å and 3 Ba (1 at 4.31, 1 at 4.48 and 1 at 4.49 Å)", "Sc": "4 Bi (2 at 2.87, 1 at 2.90 and 1 at 2.96 Å), 3 Ba (1 at 3.67, 1 at 3.80 and 1 at 3.81 Å) and 1 Sc at 3.76 Å", "Bi1 and Bi2": "1 Sc at 2.87 Å and 6 Ba at 3.46 to 3.88 Å", "Bi3": "2 Sc at 2.90 and 2.96 Å (80° apart) and 6 Ba at 3.54 to 4.12 Å"}, "lowest_mixture_of_other_formulas": [{"formula": "Ba4Bi3", "space_group": "Pbam", "share_of_atoms": 0.75, "formation_energy_eV_per_atom": -1.189, "structure_is_by_analogy": true}, {"formula": "Sc5Bi3", "space_group": "Pnma", "share_of_atoms": 0.143, "formation_energy_eV_per_atom": -0.734, "structure_is_from": "the Materials Project"}, {"formula": "ScBi", "space_group": "P6_3/mmc", "share_of_atoms": 0.107, "formation_energy_eV_per_atom": -0.864, "structure_is_from": "our own calculations"}], "energy_above_that_mixture_meV_per_atom": -24}, "notes_on_the_results": {"notes": ["The Ba₄Bi₃ in the mixture lies 22 meV per atom below a measured form, which is in space group I-43d (COD 4344123).", "Another structure of this formula, one from Alexandria in space group Cmce, lies 8 meV per atom above the crystal.", "The relaxed crystal is itself among the listed phases, one built by analogy with a form of Ba₃ScSb₃.", "No moments survive from a start with parallel spins.", "The band gap is indirect, from a point near k = (0, 0.37, 0) to a point near k = (0.2, 0.42, −0.02). At their nearest, the two edges' k-points lie 0.14 Å⁻¹ apart. The least direct gap lies at a point near k = (0.12, 0.38, −0.02). Here k is in the reciprocal axes of the conventional cell.", "Its band edges weren't searched for again with spin–orbit coupling, so its gap with that may be too wide."], "on_the_method": {"known_error": "On compounds with a large volume per atom in our tests, it missed measured formation enthalpies by 0.06 eV per atom and volumes by 1.7% on average. Its competing phases and elements may have used any of our builds. Put on one zero, their energies agreed within 0.13 meV per atom in nine of ten, but about one magnetic run in fifty ended in another state."}}, "run_times": {"relaxation_and_ground_state": ["The learned potential PET-MAD, first guess at the structure, which DFT may not use (28 atoms): 14 s on 4 vCPUs (AMD EPYC).", "Our DFT code, r²SCAN+rVV10 single point (28 atoms, 8 k-points, spin-polarised): 15 s on 16 vCPUs (AMD EPYC).", "Our DFT code, r²SCAN+rVV10 single point (28 atoms, 8 k-points): 35 s on 4 vCPUs (AMD EPYC).", "Our DFT code, r²SCAN+rVV10 relaxation, 2 runs (28 atoms): 20 s (8 k-points, 6 steps) and 20 s (36 k-points, 2 steps) on 16 vCPUs (AMD EPYC).", "Our DFT code, r²SCAN+rVV10 single point with band energies, 3 runs (28 atoms, 8 k-points): from 27 s (bands at 37 k-points) to 39 s (bands at 43 k-points) on 16 vCPUs (AMD EPYC), summing to 96 s.", "Our DFT code, r²SCAN+rVV10+SOC single point with band energies (28 atoms, 8 k-points, bands at 16 k-points): 55 s on 16 vCPUs (AMD EPYC).", "Together these used 58 vCPU-minutes."]}}